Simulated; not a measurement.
{"formula": "TmMgGa", "space_group": "P-62m", "property": "surface energy and work function", "of": {"face": "(1 1 -2 1)", "terminations": ["2 Ga, with 2 Tm at 0.20 Å beneath it as cut", "MgGa, with Tm at 0.42 Å beneath it as cut"]}, "method": {"name": "r²SCAN on a slab", "program": "our DFT code", "known_error": "In our r²SCAN tests, work functions were 0.2 eV too low on average and up to 0.7 (37 faces of 16 crystals), and five elements' mean surface energies within 21% of measurement; compounds' are untested."}, "notes": ["The surface stress is rough: in our test on one face of a metal, it went from 0.8 to 1.9 N/m with the mesh and the thickness.", "The cut breaks 12.8 Tm–Mg (3.21 to 3.45 Å), 10.0 Tm–Ga (3.05 to 3.06 Å), 7.1 Mg–Ga (2.76 to 2.80 Å), 5.7 Tm–Tm (3.69 Å) and 2.9 Mg–Mg (3.02 Å) bonds per nm², for the two new faces together.", "The slab's two sides differ, so its energy and stress are their means, and any pair of numbers is in the order of the terminations.", "The slab is bare and stoichiometric. A learned potential (PET-OMat) chose its cut and starting positions, from which r²SCAN relaxed it, with its middle held. A reconstruction may have been missed, and no other thickness was tried.", "The remaining notes are on the crystal's structure and ground state.", "Tm is calculated as trivalent, with its 4f electrons held in the core, so their moment and levels are left out. Its PAW file is pslibrary's, regenerated with an added f projector that was set by agreement with VASP."], "values": {"mean_surface_energy_J_per_m2": 1.24, "work_function_eV": [4.04, 3.79], "mean_tensile_surface_stress_averaged_over_directions_N_per_m": 0.6, "outer_atoms_move_out_from_slab_middle_A": [{"Ga": -0.11}, {"Ga": -0.13, "Mg": 0.04}]}, "structure": {"cell": {"a": 7.16, "c": 4.376}, "sites": [["Tm", "3f", 0.4279, 0, 0], ["Mg", "3g", 0.7565, 0, 0.5], ["Ga", "1a", 0, 0, 0], ["Ga", "2d", "1/3", "2/3", 0.5]], "relaxed_in": "r²SCAN", "starting_structure": "a measured one from the Crystallography Open Database", "slab": {"atoms": 36, "thickness_A": 11.1, "surface_cell": {"a": 8.39, "b": 8.39, "gamma": 95.3}}}, "ground_state": {"method": "r²SCAN", "program": "our DFT code", "energy_above_hull_meV_per_atom": 0, "magnetic_order_without_4f_moments": "none"}, "run_times": {"this_property": ["The learned potential PET-OMat, first guess at the structure, which DFT may not use (9 atoms): 11 s on 4 vCPUs (AMD EPYC).", "The learned potential PET-OMat, screening and relaxations of candidate slabs, 3 runs (at most 112 atoms): from 22 s (1 face) to 3.6 min (11 faces) on 16 vCPUs (AMD EPYC), summing to 5.2 min.", "Our DFT code, r²SCAN relaxation in a fixed cell, 4 runs (cell with vacuum): from 28 s (27 atoms, 36 k-points, 5 steps) to 71 s (27 atoms, 54 k-points, 6 steps) on 16 vCPUs (AMD EPYC), summing to 3.9 min.", "Our DFT code, r²SCAN single point, 4 runs (cell with vacuum): from 27 s (27 atoms, 64 k-points) to 79 s (27 atoms, 104 k-points) on 16 vCPUs, summing to 4.0 min.", "Our DFT code, r²SCAN single point, 3 runs (9 atoms): from 28 s (960 k-points) to 1.8 min (1,176 k-points) on 4 vCPUs (AMD EPYC), summing to 3.9 min.", "Together these used 3.8 vCPU-hours.", "These runs were for 4 cuts of its faces together."]}}